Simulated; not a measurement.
{"formula": "NbW6Mo", "space_group": "P4/mmm", "property": "Bader charges", "method": {"name": "r²SCAN, with Bader's analysis of the density", "program": "our DFT code", "known_error": "In our tests on over 100 crystals, our DFT code's and VASP's mean charges of an element differed by 0.01 e in the median, and by about 0.3 e at most, in perchlorates, where our DFT code's match a calculation with all the electrons."}, "notes": ["Sites are numbered by element in the order of the structure's list, and are given only where an element's atoms differ by 0.05 e or more.", "A Bader charge is not an oxidation state: in a salt it's usually smaller, and in an alloy it also counts how the atoms share the space.", "Our own script averages the atoms' charges, and gives any maximum of the density on a bond between two like atoms of a non-metal or metalloid to those atoms.", "Electrons between the atoms, as in an electride, count as an atom's unless the density has a maximum there.", "The values leave out spin–orbit coupling."], "values": {"mean_charges_e": {"Nb": 0.84, "W": -0.17, "Mo": 0.16}, "charges_of_unlike_sites_e": {"W1": -0.11, "W2": -0.2, "W3": -0.17}, "mean_basin_volumes_Å3": {"Nb": 13.3, "W": 16.8, "Mo": 14.8}}, "structure": {"cell": {"a": 4.495, "c": 6.371}, "sites": [["Nb", "1a", 0, 0, 0], ["W", "1b", 0, 0, 0.5], ["W", "1c", 0.5, 0.5, 0], ["W", "4i", 0, 0.5, 0.2525], ["Mo", "1d", 0.5, 0.5, 0.5]], "relaxed_in": "r²SCAN", "starting_structure": "a calculated one from the Open Quantum Materials Database"}, "ground_state": {"method": "r²SCAN", "program": "our DFT code", "energy_above_hull_meV_per_atom": 9, "magnetic_order": "none"}, "run_times": {"this_property": ["Our DFT code, r²SCAN single point with Bader charges (8 atoms, 640 k-points): 58 s on 4 vCPUs (AMD EPYC)."]}}